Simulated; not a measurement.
{"formula": "CaAuSb", "space_group": "P6_3/mmc", "property": "electron–phonon coupling and superconductivity", "method": {"name": "An attempt at harmonic phonons and their coupling to the electrons by linear response in PBEsol, with spin–orbit coupling", "program": "dft", "known_error": "In our tests on 11 heavy superconductors it gave 0.4 to 3.4 times the measured transition temperatures, and typically 0.8 times."}, "notes": ["The second relaxation has no spin–orbit coupling.", "It's in PBEsol since we don't run r²SCAN's linear response with spin–orbit coupling.", "The remaining notes are on the crystal's structure and ground state.", "A real form can lie above another if it is made at high pressure or temperature. DFT can also misrank two forms, as r²SCAN puts rutile above anatase, and hcp Co above bcc."], "caution": "The crystal's structure or ground state is in some doubt; see the notes after the results.", "structure": {"cell": {"a": 4.651, "c": 8.211}, "sites": [["Ca", "2a", 0, 0, 0], ["Au", "2c", "1/3", "2/3", 0.25], ["Sb", "2d", "1/3", "2/3", 0.75]], "relaxed_in": "r²SCAN", "starting_structure": "a measured one from the Crystallography Open Database"}, "values": {"electron_phonon_coupling_lambda": null, "superconducting_temperature_K": null}, "ground_state": {"method": "r²SCAN", "program": "dft", "energy_above_hull_meV_per_atom": 6, "magnetic_order": "none"}, "notes_on_the_results": {"notes": ["No value is given. In PBEsol it has an imaginary harmonic phonon, of 6.8i meV at Γ. The crystal may distort, or be held by its atoms' own motion, or the functional may be wrong. In that phonon, Sb has 64% of the atoms' mean square displacement and Au 30%. That displacement is 100% along c. Of the mean square motion between Sb and its nearest neighbours (Au), nearly all is across the bonds. For the linear response, the crystal was first relaxed again in PBEsol, where its volume is 3.5% smaller.", "The remaining notes are on the crystal's structure and ground state.", "Its volume ends 7% larger than in the measured structure from which it began, which is beyond the usual error.", "The crystal lies 6 meV per atom above another structure of this formula, one from OQMD in space group P6_3mc."]}, "run_times": {"this_property": ["PBEsol single point, 2 runs (6 atoms): 5 s (75 k-points) and 9 s (726 k-points) on 4 vCPUs (AMD EPYC).", "PBEsol relaxation, 2 runs (6 atoms, 5 steps): 10 s (196 k-points) and 10 s (320 k-points) on 4 vCPUs (AMD EPYC).", "PBEsol+SOC DFPT electron–phonon coupling with its ground state, Boltzmann resistivity and Eliashberg equations, stopped early after an imaginary phonon (6 atoms, 144 k-points, 18-point q-mesh): 2.7 min on 60 vCPUs (AMD EPYC).", "Together these used 2.8 vCPU-hours."]}}